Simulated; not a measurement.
{"formula": "Si2CN4", "space_group": "Aea2", "property": "a dopant's or impurity's charge states, levels and formation energy", "of": {"defect": "V on C's site"}, "series": ["Guests on C's site in Si2CN4 (Aea2)", "V on C's site in different crystals"], "results": {"r²SCAN": {"method": {"name": "r²SCAN supercell at one k-point, searched from several starting structures in PBEsol, corrected for its size, and set against HSE06's band edges", "program": "VASP 6.6.1 for the supercells and the alignment of the band edges, and our DFT code for the host's permittivities, gap in HSE06 and competing phases, with our own scripts for the search, the relaxations and the size correction", "known_error": "As it's run here, against 45 measured levels of 3d metals on a site (19 in Si or Ge), this method was 0.21 eV off on average, or 17% of the gap (101% at worst), and mostly too high, where guessing mid-gap is 24% off. Any that it didn't find in the gap (8) count as at its edge. That missed our pass mark, since it often mistook the change from one guest to another. As it's run here, 30 levels of 3d metals were 0.19 eV from measured ones on average, or 22% of their mean depth, and mostly too high. Any that it didn't find in the gap (1) count as at its edge. The tests of the method as it's run here weren't blind: the calculation, and our rules for which values count, were refined after results on those cases had been seen, though nothing was fitted to them. With earlier builds and no larger supercell, a blind test passed our mark on 28 levels of Ti to Cu, nearly all in tetrahedral semiconductors, whose depths were 0.18 eV from measured ones on average (21% of the mean depth), though both in gaps of over 3.5 eV were 0.8 eV too high. Formation energies were checked only for 8 interstitial 3d metals in Si, and were 0.43 eV (16%) from measured ones on average, and mostly too low.", "formation_energies": "They are VASP's, all lowered by 0.09 eV, which is our DFT code's difference from it on single points at a charge of 0, each with its own elements. That is because VASP's PAW files here are lighter."}, "values": {"host_band_gap_in_HSE06_eV": 5.77, "stable_charges": [2, 1, 0, -1, -2, -3], "transition_levels": [{"charges": "+2/+1", "above_valence_band_eV": 0.03, "below_conduction_band_eV": 5.74}, {"charges": "+1/0", "above_valence_band_eV": 2.48, "below_conduction_band_eV": 3.29}, {"charges": "0/-1", "above_valence_band_eV": 3.78, "below_conduction_band_eV": 1.99}, {"charges": "-1/-2", "above_valence_band_eV": 4.05, "below_conduction_band_eV": 1.72}, {"charges": "-2/-3", "above_valence_band_eV": 5.04, "below_conduction_band_eV": 0.73}], "formation_energy_with_fermi_level_at_valence_band_top_eV": {"+2": 1.48, "+1": 1.51, "0": 3.99, "-1": 7.77, "-2": 11.82, "-3": 16.86, "-4": 22.84, "-5": 29.0}, "formation_energy_with_fermi_level_in_mid_gap_eV": 3.99, "growth_for_these_energies": {"chemical_potentials_from_elements_at_0_K_eV": {"V": -2.71, "C": 0.0}, "in_equilibrium_with": ["the phases into which the crystal would decompose, in its place", "elemental C", "solid VN from the Materials Project"]}, "unpaired_electrons": {"+2": 1, "+1": 0, "0": 1, "-1": null, "-2": 1, "-3": 0}, "capture_of_a_carrier": {"charge_before": 1, "captures": "electron", "zero_phonon_line_eV": 3.29, "relaxation_energy_eV": 0.87, "mean_phonon_energy_meV": 100, "huang_rhys_factor": null, "classical_barrier_to_nonradiative_capture_eV": 1.67, "emission_peak_if_radiative_eV": 2.42, "emission_width_at_300_K_eV": 0.71}}, "bader_charges": {"method": "Bader's partition of r²SCAN's density in our DFT code, on VASP's structures and spins, in units of e. They are usually much smaller than formal charges.", "by_the_cell's_charge": {"+2": {"guest": 1.94, "atom_that_it_replaces": 1.94, "nearest_neighbours": [{"element": "N", "count": 2, "mean_charge": -1.27, "in_the_perfect_crystal": -1.81}]}, "+1": {"guest": 1.92, "atom_that_it_replaces": 1.94, "nearest_neighbours": [{"element": "N", "count": 2, "mean_charge": -1.46, "in_the_perfect_crystal": -1.81}]}, "0": {"guest": 1.73, "atom_that_it_replaces": 1.94, "nearest_neighbours": [{"element": "N", "count": 2, "mean_charge": -1.66, "in_the_perfect_crystal": -1.81}]}, "−1": {"guest": 1.8, "atom_that_it_replaces": 1.94, "nearest_neighbours": [{"element": "C", "count": 1, "mean_charge": 1.09, "in_the_perfect_crystal": 1.94}, {"element": "N", "count": 2, "mean_charge": -1.66, "in_the_perfect_crystal": -1.81}]}, "−2": {"guest": 1.69, "atom_that_it_replaces": 1.94, "nearest_neighbours": [{"element": "C", "count": 1, "mean_charge": 0.91, "in_the_perfect_crystal": 1.94}, {"element": "N", "count": 2, "mean_charge": -1.83, "in_the_perfect_crystal": -1.81}]}, "−3": {"guest": 1.84, "atom_that_it_replaces": 1.94, "nearest_neighbours": [{"element": "N", "count": 2, "mean_charge": -1.74, "in_the_perfect_crystal": -1.81}]}}}, "second_code": {"method": "Our DFT code repeated the stable states in r²SCAN as single points on VASP's structures and spins, with its own PAW files and its own energies of the elements. It then searched each for a lower electronic state, with the spin free and the atoms held. The structures, the band edges, any change in a larger supercell and any hydrogen-like estimate are taken from the first calculation, so those aren't checked.", "levels_above_valence_band": {"(+2/+1)": {"VASP_eV": 0.03, "dft_eV": 0.04, "difference_as_percent_of_the_gap": 0.1}, "(+1/0)": {"VASP_eV": 2.48, "dft_eV": 2.51, "difference_as_percent_of_the_gap": 0.5}, "(0/−1)": {"VASP_eV": 3.78, "dft_eV": 3.81, "difference_as_percent_of_the_gap": 0.6}, "(−1/−2)": {"VASP_eV": 4.05, "dft_eV": 4.04, "difference_as_percent_of_the_gap": -0.2}, "(−2/−3)": {"VASP_eV": 5.04, "dft_eV": 5.06, "difference_as_percent_of_the_gap": 0.3}}, "formation_energy_from_the_elements_in_mid_gap": {"VASP_eV": 1.37, "dft_eV": 1.28, "difference_as_percent": -6.6}, "search_by_charge": {"+2": "It found no state more than 0.05 eV lower.", "+1": "It found no state more than 0.05 eV lower.", "0": "It found no state more than 0.05 eV lower.", "−1": "It found no state more than 0.05 eV lower.", "−2": "It found no state more than 0.05 eV lower.", "−3": "It found no state more than 0.05 eV lower."}}, "g0w0": {"method": "Our DFT code ran G₀W₀ from r²SCAN, without spin–orbit coupling, on the host's own cell, with a k-mesh of 3×3×3, and on the defect's closed shells, with the supercell's 84 sites and one k-point. A closed shell's quasiparticle gives the level with the atoms held, and our own code corrects that for the cell's size, taking its charge as a point. VASP's energy of the relaxation that follows is added where an electron leaves, and subtracted where one arrives. A level that takes several electrons at once is the mean of its steps. These levels weren't converged in the cell's size or checked against measurements, and a d or f level can depend strongly on the functional from which G₀W₀ starts.", "host's_gap_eV": 7.07, "levels": {"(+2/+1)": {"r²SCAN's_level_as_percent_of_HSE06's_gap": 1, "G₀W₀'s_level_above_its_valence_band_eV": 0.04, "as_percent_of_its_gap": 1, "steps": [{"from_charge": 1, "to_charge": 2, "G₀W₀'s_level_with_the_atoms_held_eV": -0.2, "r²SCAN's_relaxation_energy_eV": 0.24}]}, "(+1/0)": {"r²SCAN's_level_as_percent_of_HSE06's_gap": 43, "G₀W₀'s_level_above_its_valence_band_eV": 2.94, "as_percent_of_its_gap": 42, "steps": [{"from_charge": 1, "to_charge": 0, "G₀W₀'s_level_with_the_atoms_held_eV": 3.81, "r²SCAN's_relaxation_energy_eV": 0.87}]}, "(0/−1)": {"r²SCAN's_level_as_percent_of_HSE06's_gap": 65, "G₀W₀'s_level_above_its_valence_band_eV": 4.45, "as_percent_of_its_gap": 63, "steps": [{"from_charge": -1, "to_charge": 0, "G₀W₀'s_level_with_the_atoms_held_eV": 2.58, "r²SCAN's_relaxation_energy_eV": 1.86}]}, "(−1/−2)": {"r²SCAN's_level_as_percent_of_HSE06's_gap": 70, "G₀W₀'s_level_above_its_valence_band_eV": 4.68, "as_percent_of_its_gap": 66, "steps": [{"from_charge": -1, "to_charge": -2, "G₀W₀'s_level_with_the_atoms_held_eV": 5.4, "r²SCAN's_relaxation_energy_eV": 0.72}]}, "(−2/−3)": {"r²SCAN's_level_as_percent_of_HSE06's_gap": 87, "G₀W₀'s_level_above_its_valence_band_eV": 5.72, "as_percent_of_its_gap": 81, "steps": [{"from_charge": -3, "to_charge": -2, "G₀W₀'s_level_with_the_atoms_held_eV": 4.36, "r²SCAN's_relaxation_energy_eV": 1.35}]}}}}, "HSE06": {"method": {"name": "HSE06 supercell at one k-point, with the atoms relaxed from where r²SCAN left them after a search in PBEsol, and corrected for its size", "program": "Our DFT code, after the semilocal runs in VASP 6.6.1, with our own scripts for the search, the relaxations and the size correction", "known_error": "As it's run here, against 45 measured levels of 3d metals on a site (19 in Si or Ge), this method was 0.18 eV off on average, or 16% of the gap (101% at worst), where guessing mid-gap is 24% off. Any that it didn't find in the gap (7) count as at its edge. That missed our pass mark, since it often mistook the change from one guest to another. As it's run here, 30 levels of 3d metals were 0.18 eV from measured ones on average, or 21% of their mean depth. Any that it didn't find in the gap (5) count as at its edge. The tests of the method as it's run here weren't blind: the calculation, and our rules for which values count, were refined after results on those cases had been seen, though nothing was fitted to them."}, "values": {"host_band_gap_eV": 5.78, "stable_charges": [1, 0, -1, -2, -3, -4], "transition_levels": [{"charges": "+1/0", "above_valence_band_eV": 2.21, "below_conduction_band_eV": 3.58}, {"charges": "0/-1", "above_valence_band_eV": 3.88, "below_conduction_band_eV": 1.9}, {"charges": "-1/-2", "above_valence_band_eV": 3.97, "below_conduction_band_eV": 1.81}, {"charges": "-2/-3", "above_valence_band_eV": 5.36, "below_conduction_band_eV": 0.42}, {"charges": "-3/-4", "above_valence_band_eV": 5.78, "below_conduction_band_eV": 0.0}], "capture_of_a_carrier": {"charge_before": 1, "captures": "electron", "zero_phonon_line_eV": 3.58, "relaxation_energy_eV": 0.97, "mean_phonon_energy_meV": 108, "huang_rhys_factor": null, "classical_barrier_to_nonradiative_capture_eV": 1.75, "emission_peak_if_radiative_eV": 2.61, "emission_width_at_300_K_eV": 0.77}}}, "DD-RSH-CAM": {"method": {"name": "DD-RSH-CAM supercell at one k-point, with the atoms relaxed from where r²SCAN left them after a search in PBEsol, and corrected for its size", "program": "Our DFT code, after the semilocal runs in VASP 6.6.1, with our own scripts for the search, the relaxations and the size correction", "known_error": "As it's run here, against 42 measured levels of 3d metals on a site (19 in Si or Ge), this method was 0.23 eV off on average, or 19% of the gap (89% at worst), where guessing mid-gap is 24% off. Any that it didn't find in the gap (7) count as at its edge. That missed our pass mark, since it often mistook the change from one guest to another. It gave no value for 3 more. As it's run here, 27 levels of 3d metals were 0.44 eV from measured ones on average, or 51% of their mean depth. We count that as a miss. Any that it didn't find in the gap (7) count as at its edge. It gave no value for 3 more, which may be the harder ones. The tests of the method as it's run here weren't blind: the calculation, and our rules for which values count, were refined after results on those cases had been seen, though nothing was fitted to them."}, "values": {"host_band_gap_eV": 7.46, "stable_charges": [2, 1, 0, -1, -2, -4], "transition_levels": [{"charges": "+2/+1", "above_valence_band_eV": 1.02, "below_conduction_band_eV": 6.44}, {"charges": "+1/0", "above_valence_band_eV": 2.31, "below_conduction_band_eV": 5.14}, {"charges": "0/-1", "above_valence_band_eV": 4.88, "below_conduction_band_eV": 2.57}, {"charges": "-1/-2", "above_valence_band_eV": 4.95, "below_conduction_band_eV": 2.51}, {"charges": "-2/-4", "above_valence_band_eV": 6.61, "below_conduction_band_eV": 0.84}], "capture_of_a_carrier": {"charge_before": -1, "captures": "hole", "zero_phonon_line_eV": 4.88, "relaxation_energy_eV": 1.93, "mean_phonon_energy_meV": 100, "huang_rhys_factor": 19.4, "classical_barrier_to_nonradiative_capture_eV": 1.12, "emission_peak_if_radiative_eV": 2.95, "emission_width_at_300_K_eV": 1.06}}}}, "agreement": "The functionals r²SCAN, HSE06 and DD-RSH-CAM agree that this defect can turn positive (a donor level) or negative (an acceptor level), but not on its charges: in r²SCAN it is stable at a charge of +2, +1, 0, −1, −2 and −3; in HSE06 at +1, 0, −1, −2, −3 and −4; in DD-RSH-CAM at +2, +1, 0, −1, −2 and −4. A level counts here however deep it is, and needn't dope the crystal. Of the levels that can be compared, (+2/+1) differs most: r²SCAN and DD-RSH-CAM put it 1% and 14% of the way up their gaps, and differ by 13% of the gap. These results aren't independent: the hybrids start from r²SCAN's structures and spins, or from each other's, and try no other charge, and r²SCAN takes HSE06's band edges. At a charge of −1 their spins differ, with a net moment of 0 μB in r²SCAN, 2 μB in HSE06 and 2 μB in DD-RSH-CAM.", "formation_energy_from_the_elements_in_mid_gap": {"about": "The guest comes from its element at 0 K, and any atom that it replaces returns to its own, so no compound limits their chemical potentials. The Fermi level is in the middle of HSE06's gap, and each method has its own lowest charge there. The elements have r²SCAN's structures and magnetic orders in each method, but for weak moments and moves worth under 0.05 eV, and any change that r²SCAN found in a larger supercell is added in each. Unless it's noted otherwise, the r²SCAN and rev-vdW-DF2 values are VASP's, shifted by our DFT code's difference from it on single points in r²SCAN. The HSE06 value comes from the same code and supercells as its levels, with no dispersion forces. The rev-vdW-DF2 value comes from single points in VASP on r²SCAN's structures and spins, at each charge within 0.5 eV of the lowest in r²SCAN. HSE06's and rev-vdW-DF2's formation energies haven't been checked against measurements. HSE06's value rests on elemental V, and a hybrid is poorly suited to a metal with partly filled d bands.", "r²SCAN": {"program": "VASP, shifted towards our DFT code", "charge": 0, "energy_eV": 1.28}, "HSE06": {"program": "our DFT code", "charge": 0, "energy_eV": 1.04, "by_charge_with_fermi_level_at_valence_band_top_eV": {"+1": -1.16, "0": 1.04, "−1": 4.92, "−2": 8.89, "−3": 14.25, "−4": 20.03}}, "rev-vdW-DF2": {"program": "VASP, shifted towards our DFT code", "charge": 0, "energy_eV": 1.45}, "agreement": {"on_the_sign": "they agree", "spread_eV": 0.41, "spread_as_percent_of_the_mean_size": 33}}, "explaining_quantities": {"about": "These are for the first supercell, and the charges that came out stable, except those whose energy is only an estimate. Each functional relaxes from the last one's structure, and stops once it's predicted to gain under 8 meV more (16 in r²SCAN, after its first step), so distances may be a few hundredths of an Å off its own minimum, or still the last one's. One k-point can split bonds that should be equal, by as much as 6% for a soft centre in a narrow gap, and so a splitting of that size doesn't show a real distortion. A guest's move off its site may be false too. Orbitals are Kohn–Sham ones at the supercell's one k-point, which misses the band edges, and count from that functional's own valence-band top with no correction for the cell's charge, so they aren't transition levels. The nearest atoms needn't all be bonded.", "host_band_edges_on_r²SCAN's_structure_with_the_mean_potentials_aligned": {"r²SCAN": {"valence_band_top_eV": 0.0, "conduction_band_bottom_eV": 4.94}, "HSE06": {"valence_band_top_eV": -0.61, "conduction_band_bottom_eV": 5.17}}, "host_static_permittivity_in_r²SCAN_principal_values": [5.0, 5.1, 8.9], "r²SCAN": {"moments_and_shares": "within VASP's atomic spheres", "nearest_atoms_of_the_replaced_atom_Å": {"N": [1.21, 1.21]}, "by_charge": {"+2": {"nearest_atoms_Å": {"N": [1.64, 1.74]}, "guest_off_its_site_Å": 1.2, "largest_move_of_a_host_atom_Å": 0.91, "the_cell's_moment_μB": 1, "moment_on_the_guest_μB": -0.21, "highest_filled_orbital": {"eV": -0.03, "percent_on_the_guest": 2}, "lowest_empty_orbital": {"eV": 0.19, "percent_on_the_guest": 12}}, "+1": {"nearest_atoms_Å": {"N": [1.66, 1.7]}, "guest_off_its_site_Å": 1.14, "largest_move_of_a_host_atom_Å": 0.9, "the_cell's_moment_μB": 0, "highest_filled_orbital": {"eV": 0.08, "percent_on_the_guest": 7}, "lowest_empty_orbital": {"eV": 2.39, "percent_on_the_guest": 85}}, "0": {"nearest_atoms_Å": {"N": [1.68, 1.7]}, "guest_off_its_site_Å": 1.14, "largest_move_of_a_host_atom_Å": 0.64, "the_cell's_moment_μB": 1, "moment_on_the_guest_μB": 0.99, "highest_filled_orbital": {"eV": 1.46, "percent_on_the_guest": 85}, "lowest_empty_orbital": {"eV": 3.22, "percent_on_the_guest": 87}}, "-1": {"is_settled": false, "nearest_atoms_Å": {"N": [1.69, 1.73, 2.1], "C": [2.05]}, "guest_off_its_site_Å": 1.22, "largest_move_of_a_host_atom_Å": 0.7, "the_cell's_moment_μB": 0, "highest_filled_orbital": {"eV": 1.71, "percent_on_the_guest": 39}, "lowest_empty_orbital": {"eV": 3.0, "percent_on_the_guest": 84}}, "-2": {"nearest_atoms_Å": {"N": [1.74, 1.74, 2.17], "C": [2.02]}, "guest_off_its_site_Å": 1.18, "largest_move_of_a_host_atom_Å": 0.63, "the_cell's_moment_μB": 1, "moment_on_the_guest_μB": 0.89, "highest_filled_orbital": {"eV": 2.44, "percent_on_the_guest": 79}, "lowest_empty_orbital": {"eV": 4.43, "percent_on_the_guest": 74}}, "-3": {"nearest_atoms_Å": {"N": [1.71, 1.73]}, "guest_off_its_site_Å": 1.3, "largest_move_of_a_host_atom_Å": 0.66, "the_cell's_moment_μB": 0, "highest_filled_orbital": {"eV": 2.32, "percent_on_the_guest": 32}, "lowest_empty_orbital": {"eV": 3.75, "percent_on_the_guest": 75}}}}, "HSE06": {"moments_and_shares": "Hirshfeld's and Voronoi's, in our DFT code", "nearest_atoms_of_the_replaced_atom_Å": {"N": [1.2, 1.2]}, "by_charge": {"+1": {"nearest_atoms_Å": {"N": [1.62, 1.67]}, "guest_off_its_site_Å": 1.13, "largest_move_of_a_host_atom_Å": 0.9, "the_cell's_moment_μB": 0, "highest_filled_orbital": {"eV": 0.07, "percent_on_the_guest": 4}, "lowest_empty_orbital": {"eV": 3.67, "percent_on_the_guest": 70}}, "0": {"nearest_atoms_Å": {"N": [1.66, 1.68]}, "guest_off_its_site_Å": 1.12, "largest_move_of_a_host_atom_Å": 0.64, "the_cell's_moment_μB": 1, "moment_on_the_guest_μB": 1.08, "highest_filled_orbital": {"eV": 1.11, "percent_on_the_guest": 47}, "lowest_empty_orbital": {"eV": 4.43, "percent_on_the_guest": 69}}, "-1": {"nearest_atoms_Å": {"N": [1.69, 1.7]}, "guest_off_its_site_Å": 1.13, "largest_move_of_a_host_atom_Å": 0.56, "the_cell's_moment_μB": 2, "moment_on_the_guest_μB": 1.37, "highest_filled_orbital": {"eV": 2.12, "percent_on_the_guest": 20}, "lowest_empty_orbital": {"eV": 4.22, "percent_on_the_guest": 21}}, "-2": {"nearest_atoms_Å": {"N": [1.72, 1.73], "C": [2.01]}, "guest_off_its_site_Å": 1.17, "largest_move_of_a_host_atom_Å": 0.63, "the_cell's_moment_μB": 1, "moment_on_the_guest_μB": 1.04, "highest_filled_orbital": {"eV": 2.35, "percent_on_the_guest": 14}, "lowest_empty_orbital": {"eV": 5.57, "percent_on_the_guest": 45}}, "-3": {"nearest_atoms_Å": {"N": [1.68, 1.69]}, "guest_off_its_site_Å": 1.27, "largest_move_of_a_host_atom_Å": 0.68, "the_cell's_moment_μB": 0, "highest_filled_orbital": {"eV": 2.34, "percent_on_the_guest": 18}, "lowest_empty_orbital": {"eV": 4.84, "percent_on_the_guest": 51}}, "-4": {"nearest_atoms_Å": {"N": [1.73, 1.73], "C": [2.15, 2.16]}, "guest_off_its_site_Å": 1.21, "largest_move_of_a_host_atom_Å": 0.75, "the_cell's_moment_μB": 1, "moment_on_the_guest_μB": 0.89, "highest_filled_orbital": {"eV": 3.23, "percent_on_the_guest": 52}, "lowest_empty_orbital": {"eV": 5.83, "percent_on_the_guest": 12}}}}, "DD-RSH-CAM": {"moments_and_shares": "Hirshfeld's and Voronoi's, in our DFT code", "nearest_atoms_of_the_replaced_atom_Å": {"N": [1.19, 1.19]}, "by_charge": {"+2": {"nearest_atoms_Å": {"N": [1.68, 1.75]}, "guest_off_its_site_Å": 1.28, "largest_move_of_a_host_atom_Å": 0.81, "the_cell's_moment_μB": 1, "moment_on_the_guest_μB": -1.31, "highest_filled_orbital": {"eV": -0.07, "percent_on_the_guest": 0}, "lowest_empty_orbital": {"eV": 3.4, "percent_on_the_guest": 16}}, "+1": {"nearest_atoms_Å": {"N": [1.6, 1.66]}, "guest_off_its_site_Å": 1.12, "largest_move_of_a_host_atom_Å": 0.86, "the_cell's_moment_μB": 0, "highest_filled_orbital": {"eV": 0.1, "percent_on_the_guest": 5}, "lowest_empty_orbital": {"eV": 5.59, "percent_on_the_guest": 69}}, "0": {"nearest_atoms_Å": {"N": [1.65, 1.69]}, "guest_off_its_site_Å": 1.1, "largest_move_of_a_host_atom_Å": 0.58, "the_cell's_moment_μB": 1, "moment_on_the_guest_μB": 1.21, "highest_filled_orbital": {"eV": 0.95, "percent_on_the_guest": 8}, "lowest_empty_orbital": {"eV": 6.13, "percent_on_the_guest": 62}}, "-1": {"nearest_atoms_Å": {"N": [1.69, 1.7]}, "guest_off_its_site_Å": 1.12, "largest_move_of_a_host_atom_Å": 0.52, "the_cell's_moment_μB": 2, "moment_on_the_guest_μB": 1.47, "highest_filled_orbital": {"eV": 2.32, "percent_on_the_guest": 18}, "lowest_empty_orbital": {"eV": 6.01, "percent_on_the_guest": 20}}, "-2": {"nearest_atoms_Å": {"N": [1.71, 1.73], "C": [2.01]}, "guest_off_its_site_Å": 1.15, "largest_move_of_a_host_atom_Å": 0.64, "the_cell's_moment_μB": 1, "moment_on_the_guest_μB": 1.13, "highest_filled_orbital": {"eV": 2.5, "percent_on_the_guest": 14}, "lowest_empty_orbital": {"eV": 7.3, "percent_on_the_guest": 34}}, "-4": {"nearest_atoms_Å": {"N": [1.72, 1.73]}, "guest_off_its_site_Å": 1.16, "largest_move_of_a_host_atom_Å": 0.74, "the_cell's_moment_μB": 1, "moment_on_the_guest_μB": 1.03, "highest_filled_orbital": {"eV": 2.96, "percent_on_the_guest": 12}, "lowest_empty_orbital": {"eV": 7.55, "percent_on_the_guest": 7}}}}}, "structure": {"host": {"relaxed_in": "r²SCAN", "relaxed_by": "our DFT code", "cell": {"a": 5.467, "b": 13.926, "c": 4.85}, "sites": [["Si", "8b", 0.097, 0.2023, 0], ["C", "4a", 0, 0, 0.0491], ["N", "8b", 0.0282, 0.0856, 0.0553], ["N", "8b", 0.1257, 0.228, 0.6543]], "starting_structure": "a calculated one from the Materials Project"}, "defect_in_r²SCAN": {"supercell_vectors_Å": [[10.935, 0.0, 0.0], [5.467, -6.963, -7.274], [5.467, 6.963, -7.274]], "the_16_nearest_atoms_from_the_guest_by_charge_Å": {"+2": [["N", 1.22, -1.1, -0.04], ["N", 0.85, 1.52, 0.01], ["N", -1.0, -0.57, 1.79], ["N", -0.96, -0.67, -1.81], ["C", -1.47, 0.43, -2.18], ["C", -1.45, 0.52, 2.23], ["Si", 0.7, -2.77, -0.18], ["N", -0.85, -2.92, 0.56], ["Si", -0.98, -2.37, 2.18], ["N", -1.9, 1.51, -2.42], ["Si", 1.62, 3.11, -0.16], ["N", -1.84, 1.59, 2.56], ["N", 0.44, -3.03, -1.84], ["Si", -1.01, -2.41, -2.52], ["N", 0.48, -2.73, 3.0], ["N", 1.87, -3.69, 0.62]], "+1": [["N", 1.25, -1.1, -0.01], ["N", 0.72, 1.54, -0.01], ["N", -1.05, -0.58, 1.8], ["N", -1.01, -0.67, -1.82], ["C", -1.51, 0.43, -2.19], ["C", -1.5, 0.51, 2.24], ["Si", 0.65, -2.71, -0.17], ["N", -0.91, -2.93, 0.57], ["Si", -1.04, -2.37, 2.17], ["Si", 1.53, 3.07, -0.15], ["N", -1.96, 1.5, -2.43], ["N", 0.39, -3.01, -1.83], ["N", -1.91, 1.57, 2.58], ["Si", -1.05, -2.41, -2.51], ["N", 0.42, -2.74, 3.01], ["N", 1.8, -3.7, 0.62]], "0": [["N", 0.44, -1.21, -1.08], ["N", 0.3, 1.54, -0.66], ["N", -1.74, -0.79, 1.07], ["C", -2.35, 0.28, 1.25], ["Si", -0.16, -2.74, -1.33], ["Si", -1.81, -2.58, 1.05], ["Si", 0.81, 3.02, -1.26], ["C", 3.06, 0.24, 1.4], ["N", -2.83, 1.36, 1.42], ["N", -0.34, -2.98, 1.85], ["N", -1.72, -3.03, -0.59], ["N", 2.9, 1.44, 1.46], ["N", 3.23, -0.95, 1.43], ["C", 0.29, 0.24, 3.72], ["N", 0.18, -0.96, 3.72], ["N", 1.0, -3.81, -0.58]], "-1, not settled": [["N", -0.05, 1.01, -1.35], ["N", -0.66, -1.51, -0.53], ["C", 1.86, -0.36, 0.79], ["N", 1.51, 0.87, 1.18], ["Si", 0.16, 2.66, -1.41], ["N", 2.7, -1.2, 1.24], ["Si", 1.69, 2.56, 1.05], ["Si", -0.98, -2.97, -1.27], ["C", -3.16, -0.23, 1.33], ["N", 1.64, 3.09, -0.6], ["N", 0.24, 3.1, 1.83], ["N", -3.22, 0.98, 1.33], ["N", -3.08, -1.43, 1.41], ["C", -0.43, -0.18, 3.67], ["N", -1.11, 3.57, -0.62], ["N", -0.37, 1.02, 3.72]], "-2": [["N", 0.44, -1.21, -1.17], ["N", 0.8, 1.48, -0.43], ["C", -1.78, 0.27, 0.92], ["N", -1.44, -0.98, 1.29], ["Si", 0.04, -2.78, -1.28], ["N", -2.64, 1.07, 1.48], ["Si", -1.53, -2.65, 1.15], ["Si", 1.14, 2.91, -1.16], ["N", -1.47, -3.21, -0.49], ["C", 3.37, 0.17, 1.44], ["N", -0.08, -3.22, 1.94], ["C", 0.59, 0.07, 3.73], ["N", 3.22, 1.37, 1.5], ["N", 0.69, 1.28, 3.68], ["N", 3.55, -1.02, 1.48], ["Si", -2.71, 2.72, 1.16]], "-3": [["N", -1.0, -1.38, 0.04], ["N", -1.11, 1.32, 0.05], ["C", 1.11, 0.06, -1.84], ["C", 1.11, 0.07, 1.86], ["N", 1.31, 1.24, -2.39], ["Si", -0.78, 2.91, -0.23], ["N", 1.71, -1.03, -2.27], ["N", 1.33, 1.25, 2.43], ["N", 1.56, -1.04, 2.42], ["Si", -1.76, -2.82, -0.21], ["N", 0.72, 3.38, 0.53], ["Si", 0.9, 2.82, 2.16], ["N", 2.1, -3.12, 0.52], ["N", -0.61, 3.33, -1.91], ["Si", 1.91, -2.62, 2.18], ["Si", 0.9, 2.81, -2.62]]}}}, "notes": {"on all the methods": ["Charges from +2 to −5 were calculated, in a supercell of 84 atoms whose images lie 10.9 Å apart. There, at one mean-value k-point, away from Γ, VASP relaxed 147 defect structures with PBEsol, and then, with r²SCAN, the best at each charge that the defect held. A relaxation stops, often at its first step in the second functional, once it is predicted to gain under 4 meV more in the first or 8 meV in the second (16 after its first step), and that gain is counted. One that runs out of steps may have up to 50 meV left. The size correction (after Kumagai and Oba) uses a static permittivity of 5.0 to 8.9 by axis. Of the structures in PBEsol, 84 began from random distortions, at charges of +2, +1, 0, −1, −2, −3 and −4. Where PBEsol left other forms near the best there, the lowest few were relaxed in r²SCAN too. Last, eight in PBEsol began from the best structure of a nearby charge. That stage, with its finds carried to nearby charges, lowered the first supercell's own state by 0.05 eV at 0 and 0.36 eV at −1.", "With r²SCAN, VASP also ran the states that are stable or nearly so in a larger supercell, of 168 atoms whose images lie 13.9 Å apart, but at a charge of +2, a carrier that was held in the first cell didn't stay localised there by our test, which can be too strict. So they all keep the first cell's energies, of which that state's is less sure than usual.", "Only the nearest neighbours are listed, so longer bonds may be left out.", "Every value leaves out spin–orbit coupling, which in r²SCAN hardly changes the host's gap.", "The host was relaxed with its symmetry kept. On a coarser k-mesh that both codes took, VASP's gap with the supercell's PAW files differs from our DFT code's in HSE06 by +0.001 eV (+0.0%), and in DD-RSH-CAM by +0.026 eV (+0.4%).", "DD-RSH-CAM's share of exact exchange comes from the electronic permittivity in r²SCAN, and wasn't made self-consistent. Fitted to the screening in the random-phase approximation on r²SCAN's bands, its inverse range is 1.31 Å⁻¹.", "The search can still miss a lower structure. In 91 settled defects of a random sample, twelve further random starting structures at each charge that they held lowered the least energy at some Fermi level by over 0.1 eV in 11, in r²SCAN's first supercell. The median of those falls was 0.4 eV (17% of the gap), and the largest 1.9 eV. Counting unstable charges too, 27 of 424 states fell by over 0.1 eV. This record's values include no such further random structures.", "At a charge of 0 and −1, the stage with random starts replaced the search's earlier state, for a gain of under 0.5 eV. That earlier state didn't go on to any larger supercell or hybrid, where it could be the lower. ", "To scale any error here, 0.1 eV is 1.7% of this crystal's gap in HSE06. The tests and other runs of ours that the methods' notes cite mostly used earlier builds of the programs."], "on r²SCAN": ["Aligned by the mean electrostatic potential, HSE06's valence-band top lies 0.61 eV below r²SCAN's, and its conduction-band bottom 0.23 eV above r²SCAN's, whose gap is 4.94 eV with the supercell's settings. Unless it is said below, a deep level stays put while those edges move, so its depth changes by that edge's shift.", "At a charge of +1, it has 2 N at 1.66 to 1.70 Å, where C had 2 N at 1.20 Å, and lies 1.1 Å off the site, and 2 N atoms have moved 0.7 to 0.9 Å towards the defect's site. At a charge of 0, with one unpaired electron and 85% of the atoms' spin on one V, it has 2 N at 1.69 Å, where C had 2 N at 1.20 Å, and lies 1.1 Å off the site. At a charge of +2, with one unpaired electron and 66% of the atoms' spin on two N and one V, it has 2 N at 1.64 to 1.74 Å, where C had 2 N at 1.20 Å, and lies 1.2 Å off the site, and 2 N atoms have moved 0.7 to 0.9 Å towards the defect's site. At a charge of −1, it has 2 N at 1.69 to 1.73 Å and 1 C at 2.05 Å, where C had 2 N at 1.20 Å, and lies 1.2 Å off the site. At a charge of −2, with one unpaired electron and 85% of the atoms' spin on one V, it has 2 N at 1.74 Å and 1 C at 2.02 Å, where C had 2 N at 1.20 Å, and lies 1.2 Å off the site.", "At a charge of −5 it or the atoms near it can rearrange, but the best such structure that was found misses being stable by 0.60 eV where it comes nearest: it has 2 N at 1.72 Å, where C had 2 N at 1.20 Å, and lies 1.3 Å off the site, and 2 C atoms have moved 0.9 to 1.1 Å off their sites.", "By these energies the crystal can't form from N₂ at 1000 K and 1 bar (−1.03 eV for N), so, of the growths that its competing phases allow, the one that needs the least of that gas is taken, whether or not it is the best. These energies put the crystal 82 meV per atom above its competing phases of other formulas, so it is taken as level with them, which narrows the chemical potentials' range or fixes them.", "At a charge of +1 the defect can capture an electron from the conduction-band bottom, which frees 3.29 eV. The atoms then move, by 11.0 amu^½ Å in mass-weighted distance, and give 0.87 eV to phonons, so the emission peaks at 2.42 eV. Of that relaxation, 0.26 eV is the correction for the cell's size, mostly for the ions' polarisation beyond it. The motion and its forces are only those within the cell. By the forces that set off that motion, the phonons' mean energy is 100 meV. That makes the band 0.70 eV wide at half its height in the cold, and 0.71 eV at 300 K. The two states' parabolas cross 1.7 eV up, which is the classical barrier to capture without light. Any error in HSE06's gap passes into these energies. Stiff modes rule the phonons' mean energy, and far softer ones the atoms' motion, so that Huang–Rhys factor can't be trusted. This isn't the light of a transition within V's own d or f shells, which wasn't calculated. The electron is taken from its band's edge, though by this method it first traps itself in this crystal, by 1.38 eV, which would lower the zero-phonon line by as much. In our tests of an earlier version of this method in GaN, emission peaks were 0.15 to 0.9 eV too low, or 4 to 26% of its gap.", "At a charge of −3 at least one starting structure didn't settle, or moved atoms too far out for this cell, and is left out. Where V has a partly filled d or f shell, its levels are less sure, since r²SCAN misplaces such a shell. The spin isn't settled, since with two unpaired electrons the charge of −1 lies only about 0.02 eV higher than with none. That near the valence-band top, and at so high a charge, (+2/+1) may not lie in the gap at all, given the error of the correction for the cell's size.", "With the Fermi level less than 0.15 eV below the conduction-band bottom its energy is below zero, so it would form until it had pushed the Fermi level back. No growth is in equilibrium with so unstable a crystal. ", "The supercell's shape and volume were held, and the strain around this V reaches its images, so the formation energies may be too high or too low.", "The size correction reaches 6.2 eV, so the energy at a charge of −3, −4 and −5 is less sure. The level (+2/+1) lies inside r²SCAN's own valence band, and would leave the gap if it moved with that edge to HSE06's. By this method, the last hole at a charge of +2 is bound hardly more deeply, if at all, than one that traps itself in the perfect crystal, which gains 0.30 eV with its self-interaction avoided. So it may belong or pass to the host, and that charge may not be stable. By this method, the last electron at a charge of −3 is bound hardly more deeply, if at all, than one that traps itself in the perfect crystal, which gains 1.38 eV with its self-interaction avoided. So it may belong or pass to the host, and that charge may not be stable. Its structure at a charge of −3 isn't described here, and may differ by bonds that are broken or made. HSE06 often makes so wide a gap too narrow, by a few tenths of an eV or, in the widest, by over 2 eV, so levels may lie further from one edge or both than is given, and one just inside the true gap may be missed. The edges' error also passes into the formation energies of charged states, and of those with a shallow or localised carrier.", "The chemical potentials rest on energies at 0 K in r²SCAN, by our DFT code, of the elements, the host and any competing phases, each relaxed within its symmetry and searched for lower magnetic states in small cells. Those phases were picked from lists of known and predicted crystals by earlier calculations and learned potentials' estimates, so one may have been missed. Unmeasured cells that seem to be only the host with a little of the guest weren't counted.", "The formation energy depends only on the difference between the two chemical potentials, and other pairs may give the same."], "on HSE06": ["Our DFT code then relaxed the perfect cell and nine of the defect's structures in HSE06, on the same lattice. The perfect cell's atoms moved by up to 0.01 Å, which gained 0.07 eV, and the defect's structures were given the same moves beforehand. The valence-band top and the gap of 5.78 eV are HSE06's by our DFT code for the crystal's own cell, whose atoms were relaxed likewise, but on a k-mesh and with its symmetry kept. That widened the gap by 0.01 eV.", "At each structure's end our DFT code searched for a lower electronic state, with the net spin free. The atoms were held in that search, so it can miss a state that is lower only once they have moved. For the states that count it found none more than 0.03 eV lower.", "As the Fermi level rises through the gap, the defect's charge goes from +1 to 0, then −1, then −2, then −3, then −4. (+1/0) lies 2.21 eV above the valence-band top and 3.58 eV below the conduction-band bottom. (0/−1) lies 3.88 eV above the valence-band top and 1.90 eV below the conduction-band bottom. (−1/−2) lies 3.97 eV above the valence-band top and 1.81 eV below the conduction-band bottom. (−2/−3) lies 5.36 eV above the valence-band top and 0.42 eV below the conduction-band bottom. (−3/−4) lies 5.78 eV above the valence-band top and 0.00 eV below the conduction-band bottom.", "Counting from the valence-band top, the study from r²SCAN's energies, in HSE06's gap of 5.77 eV on r²SCAN's structure, has (+2/+1) at 0.03 eV; (+1/0) at 2.48 eV; (0/−1) at 3.78 eV; (−1/−2) at 4.05 eV; (−2/−3) at 5.04 eV.", "At a charge of +1, it has 2 N at 1.62 to 1.67 Å, where C had 2 N at 1.20 Å, and lies 1.1 Å off the site, and 2 N atoms have moved 0.7 to 0.9 Å towards the defect's site. At a charge of 0, with one unpaired electron and 85% of the atoms' spin on one V, it has 2 N at 1.66 to 1.68 Å, where C had 2 N at 1.20 Å, and lies 1.1 Å off the site. At a charge of −1, with two unpaired electrons and 63% of the atoms' spin on one V, it has 2 N at 1.70 Å, where C had 2 N at 1.20 Å, and lies 1.1 Å off the site. At a charge of −2, with one unpaired electron and 88% of the atoms' spin on one V, it has 2 N at 1.72 Å and 1 C at 2.01 Å, where C had 2 N at 1.20 Å, and lies 1.2 Å off the site. At a charge of −3, it has 2 N at 1.69 Å, where C had 2 N at 1.20 Å, and lies 1.3 Å off the site.", "At a charge of −5 it can rearrange, but the best such structure that was found misses being stable by 0.61 eV where it comes nearest: it has 2 N at 1.69 Å, where C had 2 N at 1.20 Å, and lies 1.2 Å off the site, and 2 C atoms have moved 0.9 to 1.1 Å off their sites.", "The defect's own relaxation in HSE06 gained 0.13 eV at +2, 0.05 eV at +1, 0.03 eV at 0, 0.03 eV at −1, 0.04 eV at −2, 0.04 eV at −3, 0.03 eV at −4 and 0.05 eV at −5.", "At a charge of +1 the defect can capture an electron from the conduction-band bottom, which frees 3.58 eV. The atoms then move, by 10.8 amu^½ Å in mass-weighted distance, and give 0.97 eV to phonons, so the emission peaks at 2.61 eV. Of that relaxation, 0.26 eV is the correction for the cell's size, mostly for the ions' polarisation beyond it. The motion and its forces are only those within the cell. By the forces that set off that motion, the phonons' mean energy is 108 meV. That makes the band 0.76 eV wide at half its height in the cold, and 0.77 eV at 300 K. The two states' parabolas cross 1.7 eV up, which is the classical barrier to capture without light. Any error in HSE06's gap passes into these energies. Stiff modes rule the phonons' mean energy, and far softer ones the atoms' motion, so that Huang–Rhys factor can't be trusted. This isn't the light of a transition within V's own d or f shells, which wasn't calculated. This hybrid's light, as it's calculated here, wasn't checked against measurement.", "At a charge of −3 at least one starting structure didn't settle, or moved atoms too far out for this cell, and is left out. Where V has a partly filled d or f shell, its levels are less sure, since its starting structures and spins come from semilocal functionals, and a hybrid too can misplace such a shell. That near the conduction-band bottom, and at so high a charge, (−3/−4) may not lie in the gap at all, given the error of the correction for the cell's size.", "The charge −1 is stable by only 0.05 eV, which is within this method's error, so it may not be stable at all. In the study in r²SCAN, the last electron at a charge of −3 and −4 is bound hardly more deeply, if at all, than one that traps itself in the perfect crystal, which gains 1.38 eV with its self-interaction avoided. So it may belong or pass to the host, and those charges may not be stable. HSE06 often makes so wide a gap too narrow, by a few tenths of an eV or, in the widest, by over 2 eV, so levels may lie further from one edge or both than is given, and one just inside the true gap may be missed."], "on DD-RSH-CAM": ["Our DFT code then relaxed the perfect cell and nine of the defect's structures in DD-RSH-CAM, on the same lattice. The perfect cell's atoms moved by up to 0.05 Å, which gained 0.36 eV, and the defect's structures were given the same moves beforehand. The valence-band top and the gap of 7.46 eV are DD-RSH-CAM's by our DFT code for the crystal's own cell, whose atoms were relaxed likewise, but on a k-mesh and with its symmetry kept. That widened the gap by 0.04 eV. DD-RSH-CAM's share of exact exchange falls from 100% at short range to 30% at long range, which is the inverse of the crystal's electronic permittivity, and is half way between at 0.4 Å.", "At each structure's end our DFT code searched for a lower electronic state, with the net spin free. The atoms were held in that search, so it can miss a state that is lower only once they have moved. For the states that count it found none more than 0.03 eV lower.", "As the Fermi level rises through the gap, the defect's charge goes from +2 to +1, then 0, then −1, then −2, then −4. (+2/+1) lies 1.02 eV above the valence-band top and 6.44 eV below the conduction-band bottom. (+1/0) lies 2.31 eV above the valence-band top and 5.14 eV below the conduction-band bottom. (0/−1) lies 4.88 eV above the valence-band top and 2.57 eV below the conduction-band bottom. (−1/−2) lies 4.95 eV above the valence-band top and 2.51 eV below the conduction-band bottom. (−2/−4) lies 6.61 eV above the valence-band top and 0.84 eV below the conduction-band bottom. It takes more than one electron at once (negative U), and there the charge −3 lies 0.38 eV higher.", "Counting from the valence-band top, the study from r²SCAN's energies, in HSE06's gap of 5.8 eV, has (+2/+1) at 0.03 eV; (+1/0) at 2.48 eV; (0/−1) at 3.78 eV; (−1/−2) at 4.05 eV; (−2/−3) at 5.04 eV. That puts (+2/+1) 5.74 eV, (+1/0) 3.29 eV, (0/−1) 1.99 eV, (−1/−2) 1.72 eV and (−2/−3) 0.73 eV below HSE06's conduction-band bottom.", "At a charge of +1, it has 2 N at 1.60 to 1.66 Å, where C had 2 N at 1.19 Å, and lies 1.1 Å off the site, and 2 N atoms have moved 0.7 to 0.9 Å towards the defect's site. At a charge of +2, with one unpaired electron and 91% of the atoms' spin on one V and two N, it has 2 N at 1.68 to 1.75 Å, where C had 2 N at 1.19 Å, and lies 1.3 Å off the site, and 2 N atoms have moved 0.7 to 0.8 Å towards the defect's site. At a charge of 0, with one unpaired electron and 80% of the atoms' spin on one V, it has 2 N at 1.65 to 1.69 Å, where C had 2 N at 1.19 Å, and lies 1.1 Å off the site. At a charge of −1, with two unpaired electrons and 63% of the atoms' spin on one V, it has 2 N at 1.69 Å, where C had 2 N at 1.19 Å, and lies 1.1 Å off the site. At a charge of −2, with one unpaired electron and 85% of the atoms' spin on one V, it has 2 N at 1.72 Å and 1 C at 2.01 Å, where C had 2 N at 1.19 Å, and lies 1.1 Å off the site.", "At a charge of −3 it can rearrange, but the best such structure that was found misses being stable by 0.38 eV where it comes nearest: it has 2 N at 1.67 Å, where C had 2 N at 1.19 Å, and lies 1.2 Å off the site, and 2 C atoms have moved 0.7 Å towards the defect's site.", "The defect's own relaxation in DD-RSH-CAM gained 0.32 eV at +2, 0.19 eV at +1, 0.16 eV at 0, 0.14 eV at −1, 0.19 eV at −2, 0.13 eV at −3, 0.12 eV at −4 and 0.19 eV at −5.", "At a charge of −1 the defect can capture a hole from the valence-band top, which frees 4.88 eV. The atoms then move, by 3.1 amu^½ Å in mass-weighted distance, and give 1.93 eV to phonons, so the emission peaks at 2.95 eV. Of that relaxation, 0.25 eV is the correction for the cell's size, mostly for the ions' polarisation beyond it. The motion and its forces are only those within the cell. By the forces that set off that motion, the phonons' mean energy is 100 meV, and so the Huang–Rhys factor is 19. That makes the band 1.03 eV wide at half its height in the cold, and 1.06 eV at 300 K. The two states' parabolas cross 1.1 eV up, which is the classical barrier to capture without light. Any error in DD-RSH-CAM's gap passes into these energies. Stiff modes rule the phonons' mean energy, so the Huang–Rhys factor is a lower bound. This isn't the light of a transition within V's own d or f shells, which wasn't calculated. This hybrid's light, as it's calculated here, wasn't checked against measurement.", "At a charge of −3 at least one starting structure didn't settle, or moved atoms too far out for this cell, and is left out. Where V has a partly filled d or f shell, its levels are less sure, since its starting structures and spins come from semilocal functionals, and a hybrid too can misplace such a shell.", "The charge −1 is stable by only 0.04 eV, which is within this method's error, so it may not be stable at all. In the study in r²SCAN, the last hole at a charge of +2 is bound hardly more deeply, if at all, than one that traps itself in the perfect crystal, which gains 0.30 eV with its self-interaction avoided. So it may belong or pass to the host, and that charge may not be stable. In the study in r²SCAN, the last electron at a charge of −4 is bound hardly more deeply, if at all, than one that traps itself in the perfect crystal, which gains 1.38 eV with its self-interaction avoided. So it may belong or pass to the host, and that charge may not be stable.", "The search can miss holes that are trapped on separate anions, and the hybrid was given a further start for them only where its notes say so, on one choice of atoms. So a state with several holes may lie lower than any here, by some tenths of an eV or more, which would move or add levels on the valence band's side."]}, "run_times": ["HSE06 single point, with a search for lower states, in our DFT code, 2 runs (84 atoms): 262 to 398 s each on 8 vCPUs (AMD EPYC).", "HSE06 relaxation, with a search for lower states, in our DFT code, 10 runs (84 atoms): 236 to 1,392 s each on 8 vCPUs (AMD EPYC, Intel Xeon).", "HSE06 band edges of the host in our DFT code (14 atoms): 15 s on 16 vCPUs (AMD EPYC).", "HSE06 relaxation of the host's own cell in our DFT code (14 atoms): 46 s on 8 vCPUs (Intel Xeon).", "HSE06 band edges of the host in our DFT code (14 atoms): 40 s on 8 vCPUs (AMD EPYC).", "DD-RSH-CAM single point, with a search for lower states, in our DFT code, 2 runs (84 atoms): 283 to 705 s each on 8 vCPUs (AMD EPYC).", "DD-RSH-CAM relaxation, with a search for lower states, in our DFT code, 11 runs (84 atoms): 471 to 4,906 s each on 8 vCPUs (AMD EPYC, Intel Xeon).", "DD-RSH-CAM band edges of the host in our DFT code (14 atoms): 22 s on 16 vCPUs (AMD EPYC).", "DD-RSH-CAM relaxation of the host's own cell in our DFT code (14 atoms): 86 s on 8 vCPUs (AMD EPYC).", "DD-RSH-CAM band edges of the host in our DFT code (14 atoms): 120 s on 8 vCPUs (Intel Xeon).", "HSE06 single point of a reference in our DFT code, 2 runs (1 to 4 atoms): 26 to 29 s each on 8 vCPUs (AMD EPYC).", "r²SCAN single point, with a search for lower states, in our DFT code, 7 runs (84 atoms): 35 to 236 s each on 8 vCPUs (AMD EPYC, Intel Xeon).", "r²SCAN single point of a reference in our DFT code, 2 runs (1 to 4 atoms): 4 to 5 s each on 8 vCPUs (AMD EPYC, Intel Xeon).", "G₀W₀ of the host in our DFT code (14 atoms): 20 s on 16 vCPUs (Intel Xeon).", "G₀W₀ of a doped supercell in our DFT code, 3 runs (84 atoms): 52 to 61 s each on 16 vCPUs (AMD EPYC)."]}